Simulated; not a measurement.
{"formula": "LaPd9Au3", "space_group": "C2/m", "property": "band gap", "method": {"name": "HSE06, without phonons or spin–orbit coupling", "program": "dft", "known_error": "In our tests HSE06 closed several narrow gaps, of up to 0.3 eV, and an optical one of 0.75 eV. A zero can also be false where the real crystal has a lower symmetry."}, "structure": {"cell": {"a": 5.379, "b": 12.98, "c": 6.972, "beta": 112.22}, "sites": [["La", "2a", 0, 0, 0], ["Pd", "2d", 0, 0.5, 0.5], ["Pd", "8j", 0.1049, 0.3916, 0.2199], ["Pd", "8j", 0.1772, 0.1747, 0.3525], ["Au", "2c", 0, 0, 0.5], ["Au", "4e", 0.25, 0.25, 0]], "relaxed_in": "r²SCAN", "starting_structure": "a calculated one from the Alexandria database"}, "values": {"band_gap_eV": 0.0, "band_gap_with_spin_orbit_eV": null}, "ground_state": {"method": "r²SCAN", "program": "dft", "energy_above_hull_meV_per_atom": 52, "band_gap_eV": 0.0, "band_gap_with_spin_orbit_eV": 0.0, "magnetic_order": "none"}, "notes_on_the_results": {"notes": ["HSE06 with spin–orbit coupling wasn't run, since so plain a metal would have no gap with it either."]}, "run_times": {"this_property": ["HSE06 single point with band energies (13 atoms, 80 k-points, bands at 13 k-points): 96 s on 16 vCPUs (Intel Xeon)."]}}